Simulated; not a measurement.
{"formula": "Nb5Mo4Ni", "space_group": "P4/mmm", "property": "plasma frequency and Fermi velocity", "method": {"name": "r²SCAN", "program": "The DFT code and BoltzTraP2 26.3.1", "known_error": "In our tests on 28 metals, its plasma frequencies missed the measured ones by 13% in the median and were mostly too high, most of all in the magnets Fe and FeSn, at 1.7 and 2.6 times the measured."}, "notes": ["BoltzTraP2 interpolated the bands from 8514 irreducible k-points. The sums over the Fermi surface are at 300 K, without spin–orbit coupling. The plasma frequency is Drude's, unscreened. All electrons are taken to have one mean free path λ, which isn't calculated. Correlations that make electrons heavier are left out.", "These are the figures of the magnetic order that is given, and can change much with that order.", "The remaining notes are on the crystal's structure and ground state.", "r²SCAN can give a metal moments that are too large, or that the real one lacks, and can choose the wrong order."], "values": {"plasma_frequency_eV": 4.62, "rms_fermi_velocity_1e5_m_per_s": 4.17, "resistivity_times_mean_free_path_1e-16_ohm_m2": 11.3, "lowest_plasma_frequency_eV": 3.72, "highest_plasma_frequency_eV": 5.01, "resistivity_times_mean_free_path_along_best_axis_1e-16_ohm_m2": 9.53, "resistivity_times_mean_free_path_along_worst_axis_1e-16_ohm_m2": 17.7}, "structure": {"cell": {"a": 3.221, "c": 15.699}, "sites": [["Nb", "1a", 0, 0, 0], ["Nb", "2g", 0, 0, 0.2053], ["Nb", "2g", 0, 0, 0.4057], ["Mo", "2h", 0.5, 0.5, 0.1022], ["Mo", "2h", 0.5, 0.5, 0.3082], ["Ni", "1d", 0.5, 0.5, 0.5]], "relaxed_in": "r²SCAN", "starting_structure": "a calculated one from the Alexandria database"}, "ground_state": {"method": "r²SCAN", "program": "dft", "energy_above_hull_meV_per_atom": 48, "magnetic_order": "antiferromagnetic"}, "notes_on_the_results": {"notes": ["The plasma frequency is 5.01 eV in the ab plane and 3.72 along c, with a root mean square of 4.62. On their own k-mesh, these sums have 0.76 states per eV and atom at the Fermi level.", "The resistivity times λ is 9.53 × 10⁻¹⁶ Ω m² in the ab plane and 17.7 along c, with a harmonic mean of 11.3."]}, "run_times": {"this_property": ["r²SCAN single point with band energies, 50 runs (20 atoms, 256 k-points, spin-polarised): from 43 s (bands at 35 k-points) to 2.8 min (bands at 328 k-points) on 16 vCPUs, summing to 98 min.", "BoltzTraP2, band interpolation and Boltzmann transport, 6 runs (20 atoms, 38 bands): from 10 s (35 irreducible k-points) to 1.8 min (2,990 irreducible k-points) on 4 vCPUs (AMD EPYC), summing to 2.9 min.", "BoltzTraP2, band interpolation and Boltzmann transport (20 atoms, 38 bands, 8,514 irreducible k-points): 6.7 min on 32 vCPUs (AMD EPYC).", "Together these used 30 vCPU-hours."]}}